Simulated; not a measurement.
{"formula": "YbMgGe", "space_group": "Pnma", "property": "band gap", "method": {"name": "HSE06, without phonons or spin–orbit coupling", "program": "dft", "known_error": "In our tests HSE06 closed several narrow gaps, of up to 0.3 eV, and an optical one of 0.75 eV. A zero can also be false where the real crystal has a lower symmetry."}, "notes": ["The remaining notes are on the crystal's structure and ground state.", "A real form can lie above another if it is made at high pressure or temperature. DFT can also misrank two forms, as r²SCAN puts rutile above anatase, and hcp Co above bcc.", "r²SCAN binds trivalent Yb too weakly, by about 0.6 eV for each Yb atom beyond its usual error, and divalent YbCl₂ by 0.4, in our tests against measurement. It also puts Yb's filled 4f levels too high, which narrows the gap of a compound of divalent Yb or closes it."], "caution": "Some of these results are doubtful; see the notes after them.", "structure": {"cell": {"a": 7.299, "b": 4.358, "c": 8.41}, "sites": [["Yb", "4c", 0.0239, 0.25, 0.1799], ["Mg", "4c", 0.1435, 0.25, 0.5615], ["Ge", "4c", 0.2619, 0.25, 0.8827]], "relaxed_in": "r²SCAN", "starting_structure": "a calculated one from the Materials Project"}, "values": {"band_gap_eV": 0.0, "band_gap_with_spin_orbit_eV": null}, "ground_state": {"method": "r²SCAN", "program": "dft", "energy_above_hull_meV_per_atom": 10, "band_gap_eV": 0.0, "band_gap_with_spin_orbit_eV": 0.0, "magnetic_order": "none"}, "notes_on_the_results": {"notes": ["The bands touch, cross or nearly do, so any gap is under 0.05 eV.", "The band edges aren't followed once the gap has closed, so how far the bands overlap or have crossed is unknown.", "With spin–orbit coupling a gap may open where bands touch or cross.", "HSE06 with spin–orbit coupling wasn't run, since so plain a metal would have no gap with it either.", "The remaining notes are on the crystal's structure and ground state.", "The crystal lies 10 meV per atom above another structure of this formula, one built by analogy in space group P-62m.", "Spin–orbit coupling takes the ground state's density of states at the Fermi level from 0.69 to 4.79 per eV per atom. So large a change may come from a sharp peak, and is then unreliable."]}, "run_times": {"this_property": ["HSE06 single point with band energies (12 atoms, 72 k-points, bands at 11 k-points): 6.3 min on 16 vCPUs (AMD EPYC)."]}}